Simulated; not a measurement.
{"formula": "Cs3AsO4", "space_group": "Pnma", "property": "refractive index and optical absorption", "method": {"name": "r²SCAN by independent particles, moved to HSE06's gap, without excitons, local fields, phonons or spin–orbit coupling", "program": "dft", "known_error": "In our tests on 54 crystals with direct gaps over 1.2 eV, it missed the refractive index measured below the gap by 3% on average, while Abbe numbers were about a quarter too high, and absorption near the edge was often only half the measured."}, "notes": ["The remaining notes are on the crystal's structure and ground state.", "The gap in r²SCAN is typically 20 to 30% too narrow, by our tests."], "values": {"refractive_index_at_long_wavelengths": 1.68, "electronic_permittivity": 2.81, "refractive_index_at_589_nm": 1.7, "refractive_index_at_589_nm_by_polarisation": {"along a": 1.7, "along b": 1.69, "along c": 1.7}, "birefringence_at_long_wavelengths": 0.003, "birefringence_at_589_nm": 0.003, "abbe_number": 49, "onset_of_direct_absorption_at_1_per_μm_eV": 5.96, "onset_above_band_gap_eV": 0.8, "onset_of_direct_absorption_at_10_per_μm_eV": 6.41, "direct_absorption_at_589_nm_per_μm": 0, "efficiency_of_an_ideal_solar_cell_0.5_μm_thick_by_direct_absorption_percent": 0.0}, "structure": {"cell": {"a": 12.536, "b": 9.062, "c": 6.63}, "sites": [["Cs", "4c", 0.0755, 0.25, 0.1423], ["Cs", "8d", 0.1451, 0.0071, 0.6882], ["As", "4c", 0.3871, 0.25, 0.7738], ["O", "4c", 0.2713, 0.25, 0.909], ["O", "4c", 0.4909, 0.25, 0.9404], ["O", "8d", 0.1069, 0.5953, 0.1291]], "relaxed_in": "r²SCAN", "starting_structure": "a measured one from the Crystallography Open Database"}, "ground_state": {"method": "r²SCAN", "program": "dft", "energy_above_hull_meV_per_atom": 0, "magnetic_order": "none"}, "notes_on_the_results": {"notes": ["Every transition is moved up by 0.96 eV, which makes the least direct gap 5.15 eV, as in HSE06. That is also its band gap.", "The transition across r²SCAN's least direct gap, at Γ, is forbidden or nearly so: its Kane energy 2|p|²/m is under 0.01 eV. The first transition at that point whose mean Kane energy is 1 eV or more lies 0.80 eV higher.", "Direct absorption that is under 1 per μm, but can still matter in a thick piece, begins at the least direct gap of 5.15 eV.", "The polarisations' onsets lie close together: their spread, from where one reaches 1 per μm to where all do, is 0.07 eV.", "Up to 12 eV, the mean ε₂, smoothed by 0.1 eV, has a peak of 3.7 at 7.8 eV.", "The onsets share the error of HSE06's gap. In our tests on crystals other than halides to which it gave 4 to 6 eV, HSE06 missed 14 measured band gaps by 0.4 eV on average, nearly always too narrow, and 28 edges of absorption by as much, either way."]}, "run_times": {"this_property": ["HSE06 single point with band energies (32 atoms, 8 k-points, bands at 4 k-points): 32 s on 32 vCPUs (AMD EPYC).", "r²SCAN single point with independent-particle optics (32 atoms, 45 k-points, 271 bands, k·p interpolation between the k-points): 55 s on 16 vCPUs (AMD EPYC).", "r²SCAN single point with independent-particle optics (32 atoms, 45 k-points, 1 k-point for the optics, 70 empty bands): 24 s on 16 vCPUs (AMD EPYC).", "Together these used 38 vCPU-minutes."]}}